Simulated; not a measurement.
{"formula": "LaRhO3", "space_group": "Pnma", "property": "Bader charges", "method": {"name": "r²SCAN, with Bader's analysis of the density", "program": "our DFT code", "known_error": "In our tests on over 100 crystals, our DFT code's and VASP's mean charges of an element differed by 0.01 e in the median, and by about 0.3 e at most, in perchlorates, where our DFT code's match a calculation with all the electrons."}, "notes": ["A Bader charge is not an oxidation state: in a salt it's usually smaller, and in an alloy it also counts how the atoms share the space.", "Our own script averages the atoms' charges, and gives any maximum of the density on a bond between two like atoms of a non-metal or metalloid to those atoms."], "caution": "The crystal's structure or ground state is in some doubt; see the notes after the results.", "structure": {"cell": {"a": 5.75, "b": 7.904, "c": 5.517}, "sites": [["La", "4c", 0.0616, 0.25, 0.4843], ["Rh", "4a", 0, 0, 0], ["O", "4c", 0.476, 0.25, 0.5967], ["O", "8d", 0.2005, 0.5494, 0.6953]], "relaxed_in": "r²SCAN", "starting_structure": "a measured one from the Crystallography Open Database"}, "values": {"mean_charges_e": {"La": 2.16, "Rh": 1.32, "O": -1.16}, "mean_basin_volumes_Å3": {"La": 17.1, "Rh": 11.7, "O": 11.3}}, "ground_state": {"method": "r²SCAN", "program": "our DFT code", "energy_above_hull_meV_per_atom": 0, "magnetic_order": "none"}, "notes_on_the_results": {"notes": ["The remaining notes are on the crystal's structure and ground state.", "Learned potentials relaxed some other structures of this formula and put them higher, and DFT didn't calculate them, so one may still be lower.", "In our tests on compounds of Rh, Ir, Pd, Pt or Au with oxygen or a halogen, so narrow a gap in r²SCAN was typically 45 to 65% narrower than HSE06's, which may itself be too wide."]}, "run_times": {"this_property": ["Our DFT code, r²SCAN single point with Bader charges (20 atoms, 150 k-points): 22 s on 4 vCPUs (AMD EPYC)."]}}